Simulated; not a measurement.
{"material": "amorphous Si₄₂Al₂₃Mg₂₃Sr₁₂ oxynitride with 44% N", "nominal_atomic_percent": {"Al": 10.19, "Mg": 10.19, "N": 24.52, "O": 31.2, "Si": 18.6, "Sr": 5.31}, "how_its_cells_were_made": "The learned potential PET-MAD-S 1.6 cooled 6 melts of about 98 atoms (starting temperature 3700 to 4300 K) at 82 to 94 K/ps, with its pressure corrected to DFT's, to 45% of their starting temperature, and then to 300 K in a few ps. VASP, in r²SCAN+rVV10 without spin, then relaxed each glass's atoms and volume at 0 K. Springs kept the hot anions from pairing. So fast a quench leaves more disorder than a real glass has, and the composition may really crystallise or unmix.", "cells": 6, "density": {"method": "The volume that VASP's r²SCAN+rVV10 gave after the learned potential's quench.", "known_error": "It was 4% from the measured density (root mean square) in 45 oxide glasses and dense films.", "g_per_cm3": 3.17}, "thermal_conductivity": {"method": "Calculated by the harmonic theory of Allen and Feldman, in r²SCAN+rVV10 without spin, by our plane-wave PAW DFT code. That relaxed each cell's atoms again at its volume, to 0.003 eV/Å, and found its force constants by perturbation theory, at 500 eV and Γ. They were interpolated to 4×4×4 wavevectors, with the long-ranged forces of the Born charges. A mode's diffusivity sums its couplings to the others by the heat flux, and we gave that sum's delta function a Gaussian's standard deviation of 1.5 meV, which is four spacings of the lower half of the modes. The modes have Bose–Einstein statistics, and the structure is frozen at every temperature. Anharmonicity, the long free paths of sound waves, any electrons' heat and a film's interfaces are left out.", "known_error": "It usually reads low, and it failed its check on films. For about 55 bulk oxide glasses at room temperature, it gave a median 0.8 of the measured value, and 0.65 to 1.1 for eight in ten. About a quarter of those were measured as diffusivities, which we multiplied by our own heat capacities. For 19 oxide and nitride films the median was 0.8 too, but that range was 0.5 to 1.6, and it predicted the changes between one laboratory's films no better than assuming none. In–Zn and In–Ga–Zn oxides read 0.45 to 0.75, and no oxide of Hf or Zr could be checked. Other temperatures are nearly unchecked, and the cold values can be much lower still, as Si₃N₄'s was at 100 K.", "numerical_tests": "In tests on three to fourteen oxide cells each, other k-points, a higher cutoff or HSE06 moved the value at 300 K by under 2%. Twice the atoms moved Al₂O₃'s by 2%, and SiO₂'s by −1 ± 8%. VASP's force constants, with our own sum, agreed within 3% in two cells.", "at_300_k_w_per_m_k": 1.02, "its_standard_error_over_the_cells": 0.01, "by_cell_at_300_k_w_per_m_k": {"1": 1.07, "2": 1.04, "3": 0.999, "4": 0.987, "5": 1.01, "6": 1.0}, "thermal_diffusivity_at_300_k_mm2_per_s": 0.47, "by_temperature_w_per_m_k": {"100 K": 0.44, "150 K": 0.661, "200 K": 0.82, "250 K": 0.934, "300 K": 1.02, "400 K": 1.12, "500 K": 1.19, "600 K": 1.23}}, "minimum_thermal_conductivity": {"method": "Cahill and Pohl's formula, for comparison, with the speeds of sound from Voigt's averages of VASP's r²SCAN+rVV10 elastic constants. For those a learned potential proposed how the ions follow a strain.", "known_error": "For about 75 oxides and nitrides, the value at 300 K was a median 1.0 times the measured one, and 0.7 to 1.6 for eight in ten. Such cells' Young's moduli average about a fifth under the measured ones, so the speeds are probably a tenth low.", "longitudinal_and_transverse_speeds_km_per_s": [7.23, 4.02], "at_300_k_w_per_m_k": 1.3, "at_high_temperature_w_per_m_k": 1.6}, "thermodynamics": {"method": "Our harmonic sums over the same r²SCAN+rVV10 modes of our DFT code, at constant volume.", "known_error": "They weren't checked against measurements. They leave out anharmonicity, expansion, the glass transition and the configurational entropy.", "heat_capacity_j_per_g_k": {"100 K": 0.226, "150 K": 0.372, "200 K": 0.497, "250 K": 0.6, "300 K": 0.683, "400 K": 0.8, "500 K": 0.874, "600 K": 0.923}, "vibrational_entropy_at_300_k_j_per_k_and_mole_of_atoms": 14.5, "zero_point_energy_mev_per_atom": 91.6}, "vibrations": {"method": "Our sums over the same harmonic r²SCAN+rVV10 modes and Allen–Feldman diffusivities of our DFT code, with the cells pooled. A participation ratio is 1 where all atoms share a mode's energy equally.", "known_error": "They weren't checked against measurements. In four cells of various glasses, VASP's wavenumbers agreed within about 5 cm⁻¹ (root mean square). So small a cell describes the lowest band poorly, and overstates a localised mode's participation ratio.", "columns": ["per cent of the modes", "their mean diffusivity in mm²/s", "per cent of the conductivity at 300 K", "their mean participation ratio at Γ", "per cent of the infrared intensity at Γ, by the Born charges of every cell"], "by_wavenumber_per_cm": {"0 to 100": [4.5, 0.799, 11.9, 0.13, 0.7], "100 to 200": [12.3, 0.606, 23.5, 0.33, 2.5], "200 to 300": [14.0, 0.57, 23.5, 0.45, 3.8], "300 to 400": [13.8, 0.503, 18.3, 0.45, 6.0], "400 to 500": [12.2, 0.385, 10.8, 0.44, 9.0], "500 to 600": [9.9, 0.296, 5.7, 0.37, 9.7], "600 to 700": [7.6, 0.195, 2.3, 0.26, 9.2], "700 to 800": [6.9, 0.167, 1.4, 0.2, 14.4], "800 to 900": [6.7, 0.166, 1.1, 0.16, 17.6], "900 to 1000": [6.8, 0.196, 1.0, 0.16, 16.8], "1000 to 1100": [4.1, 0.21, 0.5, 0.1, 7.7], "1100 to 1200": [1.1, 0.105, 0.0, 0.04, 2.5], "1200 to 1300": [0.1, 0.024, 0.0, 0.03, 0.2]}}, "dielectric_response": {"method": "Perturbation theory in r²SCAN+rVV10 by our DFT code, on a shifted 2×2×2 mesh, with the ions' part from the harmonic modes at Γ. One soft mode can dominate that part in a cell, so these are medians over every cell.", "known_error": "These weren't themselves checked against measurements. In 356 oxide cells both constants were a median 2% above those of a method in VASP, whose static constant erred by about 25% against measured oxides. That one was 1.6 to 1.8 times too high for five of nine films with much La or Zr, and only 0.4 to 0.6 of the four highest measured constants, those of Nb₂O₅, SrTa₂O₆, LaLuO₃ and a bismuth borate.", "electronic_dielectric_constant": 3.29, "static_dielectric_constant": 9.83, "mean_born_charges_e": {"Al": 2.63, "Mg": 2.03, "N": -2.26, "O": -1.94, "Si": 2.97, "Sr": 2.49}}, "run_times": ["r²SCAN+rVV10 relaxation, perturbation theory with a field and Allen–Feldman sums in our DFT code, 6 runs (97 to 100 atoms): 387 to 475 s each on 16 vCPUs (AMD EPYC)."]}